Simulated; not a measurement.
{"formula": "TiNiZn2", "space_group": "F-43m", "property": "plasma frequency and Fermi velocity", "method": {"name": "r²SCAN", "program": "The DFT code and BoltzTraP2 26.3.1", "known_error": "In our tests on 28 metals, its plasma frequencies missed the measured ones by 13% in the median and were mostly too high, most of all in the magnets Fe and FeSn, at 1.7 and 2.6 times the measured."}, "notes": ["BoltzTraP2 interpolated the bands from 145 irreducible k-points. The sums over the Fermi surface are at 300 K, without spin–orbit coupling. The plasma frequency is Drude's, unscreened. All electrons are taken to have one mean free path λ, which isn't calculated. Correlations that make electrons heavier are left out."], "values": {"plasma_frequency_eV": 2.89, "rms_fermi_velocity_1e5_m_per_s": 3.12, "resistivity_times_mean_free_path_1e-16_ohm_m2": 19.7}, "structure": {"cell": {"a": 5.944}, "sites": [["Ti", "4a", 0, 0, 0], ["Ni", "4c", 0.25, 0.25, 0.25], ["Zn", "4b", 0.5, 0.5, 0.5], ["Zn", "4d", 0.75, 0.75, 0.75]], "relaxed_in": "r²SCAN", "starting_structure": "a calculated one from the Open Quantum Materials Database"}, "ground_state": {"method": "r²SCAN", "program": "dft", "energy_above_hull_meV_per_atom": 22, "magnetic_order": "none"}, "notes_on_the_results": {"notes": ["On their own k-mesh, these sums have 0.43 states per eV and atom at the Fermi level."]}, "run_times": {"this_property": ["r²SCAN single point with band energies, 3 runs (4 atoms, 1,024 k-points): from 7 s (bands at 56 k-points) to 11 s (bands at 320 k-points) on 4 vCPUs (AMD EPYC), summing to 28 s.", "BoltzTraP2, band interpolation and Boltzmann transport, 2 runs (4 atoms, 3 bands): 5 s (56 irreducible k-points) and 5 s (145 irreducible k-points) on 4 vCPUs (Intel Xeon).", "Together these used 2.5 vCPU-minutes."]}}